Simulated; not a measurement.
{"formula": "AgNbO3", "space_group": "Pm-3m", "property": "spin–orbit splittings at the band edges", "method": {"name": "r²SCAN with spin–orbit coupling", "program": "dft", "known_error": "In our tests on 11 semiconductors with no atom heavier than tellurium, r²SCAN's split-off energies were typically 5% under the measured ones (in Carrier and Wei, arXiv:cond-mat/0403409), while its gaps are usually too narrow, and its spin splittings have had only one test against measurement (Sakano et al., arXiv:1205.3005)."}, "notes": ["The bands, and so the gap, were made self-consistent with spin–orbit coupling, with no atom moved.", "The crystal has an inversion, which with time reversal keeps every level twofold, so no band's spins are split.", "The remaining notes are on the crystal's structure and ground state.", "A real form can lie above another if it is made at high pressure or temperature. DFT can also misrank two forms, as r²SCAN puts rutile above anatase, and hcp Co above bcc.", "r²SCAN puts Cu's and Ag's filled d levels too high, so such a compound's gap is typically 0.8 to 1.5 eV too narrow, and can close."], "values": {"r²SCAN_gap_without_the_coupling_eV": 1.8, "r²SCAN_gap_with_the_coupling_eV": 1.79, "valence_top_at": "M", "conduction_bottom_at": "X", "valence_spin_splitting_meV": 0, "valence_spin_splitting_coefficient_α_eV_Å": 0, "conduction_spin_splitting_meV": 0, "conduction_spin_splitting_coefficient_α_eV_Å": 0}, "measured": ["Measured on AgNbO3 (phase not stated): band gap 2.86 eV.", "Measured on AgNbO3 (Pbcm): band gap 2.8 eV (polycrystal, UV-vis absorption)."], "structure": {"cell": {"a": 3.961}, "sites": [["Ag", "1a", 0, 0, 0], ["Nb", "1b", 0.5, 0.5, 0.5], ["O", "3c", 0, 0.5, 0.5]], "relaxed_in": "r²SCAN", "starting_structure": "a calculated one from the Materials Project"}, "ground_state": {"method": "r²SCAN", "program": "dft", "energy_above_hull_meV_per_atom": 45, "magnetic_order": "none"}, "notes_on_the_results": {"notes": ["Without the coupling, neither edge is a threefold level that lies clear of the other bands, so no split-off energy is given.", "The remaining notes are on the crystal's structure and ground state.", "The crystal lies 45 meV per atom above another structure of this formula, one built by analogy in space group C2/m."]}, "run_times": {"this_property": ["r²SCAN+SOC single point with band energies (5 atoms, 128 k-points, with a search for the band edges over many further k-points): 8 s on 4 vCPUs (AMD EPYC)."]}}